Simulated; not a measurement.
{"formula": "CsAgRhF6", "space_group": "P312", "property": "magnetic ground state among collinear orders", "method": {"name": "r²SCAN", "program": "dft", "known_error": "On insulators without a U in our tests, it told rightly whether a magnet has a net moment or is an antiferromagnet in 124 of 135, missed measured ordered moments by 0.4 μB on average, and gave an order to 9 of 22 that really have none. Its competing phases and elements may have used any of our builds. Put on one zero, their energies agreed within 0.13 meV per atom in nine of ten, but about one magnetic run in fifty ended in another state."}, "notes": ["The moments are spins alone, and a site's is that within a sphere whose radius is about 0.4 of its atom's shortest bond. That holds only a third to three quarters of a 4d or 5d ion's spin."], "caution": "Some of these results are doubtful; see the notes after them.", "values": {"magnetic_order": "antiferromagnetic", "kind_of_order_is_decided_in_this_method": false, "net_moment_μB_per_formula_unit": 0.0, "site_moments_μB": {"Ag": [0.08, -0.08], "Rh": [0.51, -0.51], "F": [0.06, -0.06, 0.02, -0.02]}, "list_of_orders": [{"order": "the ground state's order (spins opposed in 2/3 of the Rh–Rh pairs at 5.90 Å and all at 6.15 Å)", "energy_meV_per_magnetic_atom": -32}, {"order": "spins opposed in 2/3 of the Rh–Rh pairs at 5.90 Å and none at 6.15 Å", "energy_meV_per_magnetic_atom": -32}, {"order": "parallel spins", "energy_meV_per_magnetic_atom": 0}]}, "structure": {"cell": {"a": 5.955, "c": 6.086}, "sites": [["Cs", "1a", 0, 0, 0], ["Ag", "1d", "1/3", "2/3", 0.5], ["Rh", "1f", "2/3", "1/3", 0.5], ["F", "6l", 0.4044, 0.0599, 0.6773]], "relaxed_in": "r²SCAN", "starting_structure": "a calculated one from the Alexandria database"}, "ground_state": {"method": "r²SCAN", "program": "dft", "energy_above_hull_meV_per_atom": 33}, "notes_on_the_results": {"notes": ["By their coarse meshes of k-points, the list's energies can be several meV off.", "Another structure of this formula, one built by analogy with a form of CsAgGaF₆, in space group Pnma, lies 29 meV per atom below the crystal.", "The magnetic order is undecided, since the states that were compared may fill their orbitals differently. The values are for the one that ends lowest. Spins are opposed in 2/3 of the Rh–Rh pairs at 5.96 Å and in all at 6.09 Å. The spins form alternating (101) layers, 3.9 Å apart.", "This is the lowest state found from 13 collinear starts. The list's distances and energies, per Rh, are from rougher runs with fewer k-points, on the structure relaxed from parallel spins. With the two compared states relaxed and with the full k-points, this state lies 46 meV per Rh below parallel spins. The list leaves out further states, from +0.8 up.", "The starting structure's symmetry leaves electrons in a partly filled degenerate level, which this order's lower symmetry splits. Parallel spins weren't found with it split alike, so the difference between the two isn't a coupling of spins alone.", "In its magnetic order, a distortion strains the crystal by up to 0.6% and shifts atoms by up to 0.02 Å, which is averaged out in the structure that is given.", "Without a U, the gap in r²SCAN of a compound with moments on an open d shell can be several times too narrow.", "The ground state leaves out spin–orbit coupling, which is strong on Rh, and can change or remove the moments, and with them the order and any gap."]}}